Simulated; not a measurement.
{"formula": "BeSiN2", "space_group": "Pna2_1", "property": "a first look at the mean thermal expansion and, from orthorhombic up, each axis's", "method": {"name": "quasi-harmonic phonons in a learned potential, starting from the crystal as relaxed in r²SCAN", "program": "the learned potential PET-OMAD", "settings": {"potential": "PET-OMAD"}, "run_in": "PET-OMAD", "by_quantity": ["bulk modulus: PET-OMAD, Reuss's bound at 300 K, on a structure that the potential relaxed and DFT didn't", "Grüneisen parameter: PET-OMAD, quasi-harmonic to first order, on a structure that the potential relaxed and DFT didn't, at 300 K", "heat capacity: PET-OMAD, quasi-harmonic to first order, at constant pressure, on a structure that the potential relaxed and DFT didn't, at 300 K", "linear thermal expansion: PET-OMAD, quasi-harmonic to first order, on a structure that the potential relaxed and DFT didn't, at 300 K; a mean over directions", "mean linear thermal expansion: PET-OMAD, quasi-harmonic to first order, on a structure that the potential relaxed and DFT didn't; a mean over directions"], "in_general": "The potential, not DFT, relaxes the crystal, whose phonons are calculated with it pulled and pushed. Grüneisen's relation gives the expansion, at the volume of 0 K. A potential's phonons can change erratically with strain. Which axis expands most is often wrong. The potential gives the forces and stresses. Our own scripts relax the crystal and take its compliance and force constants by finite differences, phonopy interpolates those, and the scripts sum over the modes.", "caveats": ["In our test PET-OMAD ranked the axes rightly for only 11 of 22 crystals. It leaves out electrons, spins, defects, melting and other changes of phase, and any anharmonicity beyond the modes' shift with strain.", "This first-order formula was chosen here over the full quasi-harmonic one because it matched measured expansions better, and this crystal may have been among those compared."]}, "caution": "Some of these results are doubtful; see the notes after them.", "structure": {"cell": {"a": 4.971, "b": 5.741, "c": 4.673}, "sites": [["Be", "4a", 0.083, 0.1253, 0], ["Si", "4a", 0.0851, 0.6251, -0.0003], ["N", "4a", 0.0847, 0.1281, 0.3795], ["N", "4a", 0.0791, 0.6221, 0.374]], "relaxed_in": "r²SCAN", "starting_structure": "a measured one from the Crystallography Open Database"}, "values": {"mean_linear_thermal_expansion_at_300_K_by_a_learned_potential_in_10⁻⁶/K": 3.6, "mean_linear_thermal_expansion_from_300_to_1000_K_by_a_learned_potential_in_10⁻⁶/K": 6.1, "mean_Grüneisen_parameter_at_300_K_by_a_learned_potential": 0.89, "thermal_pressure_coefficient_at_300_K_by_a_learned_potential_in_MPa/K": 2.3, "Reuss_bulk_modulus_at_300_K_by_a_learned_potential_in_GPa": "213.5 (and 221.7 at 0 K without vibrations)", "heat_capacity_at_constant_pressure_at_300_K_by_a_learned_potential_in_J/(K·mol_of_atoms)": 13.2, "thermal_expansion_along_a_at_300_K_by_a_learned_potential_in_10⁻⁶/K": 3.4, "thermal_expansion_along_b_at_300_K_by_a_learned_potential_in_10⁻⁶/K": 5.0, "thermal_expansion_along_c_at_300_K_by_a_learned_potential_in_10⁻⁶/K": 2.3}, "notes_on_the_results": {"notes": ["Thermal expansion, quasi-harmonic to first order, in the learned potential PET-OMAD, which learned PBEsol. The potential itself relaxed the crystal, to 8.35 Å³ per atom, and every value here is for that structure, which DFT didn't relax. The phonons are on a dense mesh, with the crystal pulled and pushed a little. The axes are those of its cell in Pna2_1, with a = 4.98, b = 5.74 and c = 4.67 Å. The values along them are very unsure: the length of our pulls alone can part two equivalent directions by 10 × 10⁻⁶/K, as it did when hcp Zr was treated as orthorhombic. In our test PET-OMAD ranked the axes rightly for only 11 of 22 crystals. It leaves out electrons, spins, defects, melting and other changes of phase, and any anharmonicity beyond the modes' shift with strain.", "At 300 K the mean linear coefficient is 3.6 × 10⁻⁶/K: 3.4 along a, 5.0 along b and 2.3 along c. The mean coefficient is 0.2 at 100 K, 1.7 at 200 K, 4.9 at 400 K, 5.7 at 500 K, 6.6 at 700 K, 7.2 at 1000 K and 7.4 at 1300 K, and averages 6.1 from 300 to 1000 K. The modes and the stiffness are kept as at 0 K, so a real crystal's coefficient usually rises further when hot.", "At 300 K the coefficient is the mean Grüneisen parameter, 0.89, times the heat capacity, 2.59 J/(K cm³), over three times the bulk modulus, 214.2 GPa by Reuss's bound, all at the volume that zero-point motion gives at 0 K. The first two multiply to the thermal pressure coefficient, by which the pressure rises at fixed volume: 2.30 MPa/K.", "The lowest third of the modes, at 358 cm⁻¹ on average and with 42% of their kinetic energy on Si, have a Grüneisen parameter of 0.41, and add 0.8 × 10⁻⁶/K to the mean coefficient. For the middle third (626 cm⁻¹, 47% on Be) those are 1.49 and 1.9, and for the highest (838 cm⁻¹, 67% on N) 1.14 and 0.9.", "If the cell were held, the thermal pressure would grow by 2.38 along a, 2.77 along b and 1.74 along c, in MPa/K. The compliances that turn that into strain, at the volume of 0 K, are S₁₁ = 2.30, S₂₂ = 2.47, S₃₃ = 2.04, S₁₂ = −0.59, S₁₃ = −0.23 and S₂₃ = −0.25 per TPa.", "Zero-point motion changes the static crystal's volume by +1.11%, and warming to 300 K by a further +0.11%. That takes the bulk modulus from the static crystal's 221.7 GPa to 213.5. The heat capacity at 300 K is 13.2 J/(K·mol of atoms) at constant volume, and 13.2 at constant pressure."], "on_the_method": {"caveats": ["The phonons are on a dense mesh, with the crystal pulled and pushed a little. The axes are those of its cell in Pna2_1, with a = 4.98, b = 5.74 and c = 4.67 Å. The values along them are very unsure: the length of our pulls alone can part two equivalent directions by 10 × 10⁻⁶/K, as it did when hcp Zr was treated as orthorhombic."]}}, "run_times": {"this_calculation": ["The learned potential PET-OMAD, relaxation (16 atoms): 15 s on 4 vCPUs (AMD EPYC).", "The learned potential PET-OMAD, relaxation, and quasi-harmonic phonons in supercells (16-atom unit cell): 4.3 min on 4 vCPUs (AMD EPYC).", "Together these used 18 vCPU-minutes."]}}